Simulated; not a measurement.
{"formula": "WNi2RhPt2", "space_group": "Pmc2_1", "property": "orbital make-up of the electronic states", "method": {"name": "r²SCAN, with Löwdin's projections of the states", "program": "our DFT code", "known_error": "In our tests on 61 crystals, our DFT code and VASP agreed within 0.05 eV on a centre and 1 point on a share nine times in ten, but another choice of orbitals often changes a share by 10 to 60% of itself, and typically moves a centre by 0.1 eV, or by 0.3 for an early metal's d and 0.7 for a metal's p."}, "notes": ["Our DFT code projects the states on free atoms' orbitals, made orthogonal by Löwdin's method, and our own script averages over energy, so counts and shares are approximate.", "A shell's centre is the mean energy of the middle 80% of its filled states, over all its element's atoms, and its marks are the means around their 10% and 90% points. Its count includes its share of the bonds, so a formally empty shell has one too.", "Energies are from the Fermi level, and states are counted down to −12 eV, or −17 for W 5d. A shell may have gaps between its marks, so its centre is a mean and needn't be a level. Weight in a distant band can pull a mark far out, and the centre too.", "Densities of states are of both spins, and are converged to about 5%, except beside narrow peaks and in dips. Those at the Fermi level are averaged over about 0.1 eV, so beside a steep edge they take in its tail.", "The rest of the states lies in shells that aren't named, such as most elements' outer s, or in no orbital, as between the atoms. Most metals' empty p shells aren't projected on, so their neighbours' counts and shares take in part of that weight.", "These states are calculated without spin–orbit coupling, which would split Pt 5d and W 5d."], "caution": "The crystal's structure or ground state is in some doubt; see the notes after the results.", "structure": {"cell": {"a": 3.719, "b": 8.161, "c": 5.357}, "sites": [["W", "2a", 0, 0.1705, 0], ["Ni", "2a", 0, 0.1553, 0.4813], ["Ni", "2b", 0.5, 0.3232, 0.2363], ["Rh", "2b", 0.5, 0.0087, 0.2346], ["Pt", "2a", 0, 0.4936, 0.9843], ["Pt", "2b", 0.5, 0.3177, 0.7254]], "relaxed_in": "r²SCAN", "starting_structure": "a calculated one from the Alexandria database"}, "values": {"filled_shells": {"W 5d": {"electrons_per_atom": 4.8, "centre_eV": -3.83, "lower_mark_eV": -6.2, "upper_mark_eV": -1.1}, "Ni 3d": {"electrons_per_atom": 8.8, "centre_eV": -1.99, "lower_mark_eV": -4.1, "upper_mark_eV": -0.6}, "Rh 4d": {"electrons_per_atom": 8.2, "centre_eV": -3.46, "lower_mark_eV": -5.8, "upper_mark_eV": -0.9}, "Pt 5d": {"electrons_per_atom": 8.9, "centre_eV": -3.87, "lower_mark_eV": -6.2, "upper_mark_eV": -1.0}}, "states_at_the_fermi_level_per_eV_per_atom": 0.83, "mean_states_per_eV_per_atom_in_ranges_from_the_fermi_level": {"−1.5 to 0 eV": 1.26, "−0.3 to 0 eV": 0.95, "0 to 0.3 eV": 0.63, "0 to 1.5 eV": 0.84}, "shares_at_the_fermi_level_percent": {"Ni 3d": 38, "Pt 5d": 25, "W 5d": 14, "Rh 4d": 13, "the rest": 9}, "states_at_the_fermi_level_per_eV_per_atom_of_its_element": {"W 5d": 0.69, "Ni 3d": 0.95, "Rh 4d": 0.66, "Pt 5d": 0.62}}, "ground_state": {"method": "r²SCAN", "program": "our DFT code", "energy_above_hull_meV_per_atom": 80, "magnetic_order": "ferromagnetic", "kind_of_order_is_decided_in_this_method": false}, "notes_on_the_results": {"notes": ["Within 1.5 eV of the Fermi level the density of states, per eV and atom and averaged over about 0.1 eV, is highest (1.90) at the lower end of that range. Within 1.5 eV of the Fermi level it is lowest (0.54) at +0.25 eV.", "The remaining notes are on the crystal's structure and ground state.", "The magnetic order is undecided, since the lowest states are too close to rank with confidence. DFT often gives a metal weak moments that the real one lacks, so this one's may not be real."]}, "run_times": {"this_property": ["Our DFT code, r²SCAN single point with density of states, 2 runs (12 atoms, 1,728-point k-mesh for the density of states, spin-polarised): 4.8 min (350 k-points) and 9.0 min (980 k-points) on 16 vCPUs (Intel Xeon)."]}}